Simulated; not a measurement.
{"formula": "In4SbAs3", "space_group": "P-43m", "property": "relaxed structure and formation energy", "method": {"name": "r²SCAN+rVV10", "program": "dft", "known_error": "On compounds with a large volume per atom in our tests, it missed measured formation enthalpies by 0.06 eV per atom and volumes by 1.7% on average. Its competing phases and elements may have used one too. Put on one zero, their energies agreed within 0.13 meV per atom in nine of ten, but about one magnetic run in fifty ended in another state."}, "notes": ["A learned potential took the relaxation's first steps, and DFT finished it. No distortion of lower symmetry was looked for, except any that an order of spins or orbitals brings, so the crystal may be unstable against one.", "The values with spin–orbit coupling rest on a further run, with no atom moved. All the others leave it out.", "The hull is built from a list of measured and predicted phases of these elements, in the same method. Most of those were relaxed by a learned potential and then loosely by DFT, which in a few left the potential's cell as it was.", "The formation energy is relative to fcc In, rhombohedral Sb and grey As.", "Our list of phases has no other structure of this formula, so none was compared."], "caution": "Some of these results are doubtful; see the notes after them.", "values": {"formation_energy_eV_per_atom": -0.302, "energy_above_hull_meV_per_atom": 18, "cohesive_energy_eV_per_atom": 3.12, "band_gap_eV": 0.0, "states_at_fermi_level_per_eV_per_atom": 0.002, "unenhanced_sommerfeld_coefficient_mJ_per_K2_per_mol_of_atoms": 0.004, "density_g_per_cm3": 5.63, "volume_Å3_per_atom": 29.72, "magnetic_order": "none", "formation_energy_with_spin_orbit_eV_per_atom": -0.304, "band_gap_with_spin_orbit_eV": 0.0, "states_at_fermi_level_with_spin_orbit_per_eV_per_atom": 0.0, "dimensions_of_bonding": 3, "is_polar": false, "nearest_neighbours_Å": {"In–As": 2.65, "In–Sb": 2.77}, "neighbours": {"In": "3 As at 2.65 Å and 1 Sb at 2.77 Å [InAs₃Sb tetrahedron]", "Sb": "4 In at 2.77 Å [tetrahedron]", "As": "4 In at 2.65 Å"}, "lowest_mixture_of_other_formulas": [{"formula": "InAs", "space_group": "F-43m", "share_of_atoms": 0.75, "formation_energy_eV_per_atom": -0.36, "structure_is_from": "the Materials Project"}, {"formula": "InSb", "space_group": "F-43m", "share_of_atoms": 0.25, "formation_energy_eV_per_atom": -0.201, "structure_is_from": "the Materials Project"}], "energy_above_that_mixture_meV_per_atom": 18}, "structure": {"cell": {"a": 6.195}, "sites": [["In", "4e", 0.2582, 0.2582, 0.2582], ["Sb", "1a", 0, 0, 0], ["As", "3c", 0, 0.5, 0.5]], "relaxed_in": "r²SCAN+rVV10", "before_relaxation": {"source": "an ordered model of a disordered alloy, made by putting other elements into a structure from the Materials Project or the Crystallography Open Database and relaxing it with the learned potential PET-OMat", "space_group": "P-43m", "cell": {"a": 6.31}, "sites": [["In", "4e", 0.2583, 0.2583, 0.2583], ["Sb", "1a", 0, 0, 0], ["As", "3c", 0, 0.5, 0.5]]}}, "notes_on_the_results": {"notes": ["The states at the Fermi level are averaged over about 0.1 eV. The mesh of k-points doesn't resolve so few, so they and the Sommerfeld coefficient are only rough.", "Through its 3 As, In shares corners with 9 In (In–As–In 106 to 111°). That count leaves out Sb.", "No moments survive from a start with parallel spins.", "Any gap is under 0.05 eV, as the valence and conduction bands touch or nearly do. They are at most 0.01 eV apart.", "With spin–orbit coupling it has no gap, as the valence and conduction bands touch. Without it there is none, as they touch.", "Its bands, in r²SCAN+rVV10, touch or overlap only slightly, and that functional can close a real gap."]}, "run_times": {"relaxation_and_ground_state": ["The learned potential PET-MAD, first guess at the structure, which DFT may not use (8 atoms): 13 s on 4 vCPUs (AMD EPYC).", "r²SCAN+rVV10 single point, 4 runs (8 atoms): from 7 s (128 k-points, light settings) to 16 s (500 k-points) on 4 vCPUs (AMD EPYC), summing to 41 s.", "r²SCAN+rVV10 relaxation (8 atoms, 256 k-points, 5 steps): 9 s on 16 vCPUs (AMD EPYC).", "r²SCAN+rVV10 single point with band energies, 2 runs (8 atoms, 256 k-points): 9 s (bands at 2 k-points) and 18 s (bands at 44 k-points) on 4 vCPUs (AMD EPYC).", "r²SCAN+rVV10 single point with band energies (8 atoms, 256 k-points, bands at 140 k-points): 15 s on 16 vCPUs (AMD EPYC).", "r²SCAN+rVV10 single point with density of states (8 atoms, 5×5×5 k-mesh, 10×10×10 k-mesh for the density of states): 14 s on 4 vCPUs (AMD EPYC).", "r²SCAN+rVV10+SOC single point with density of states (8 atoms, 5×5×5 k-mesh, 10×10×10 k-mesh for the density of states): 46 s on 16 vCPUs (AMD EPYC).", "r²SCAN+rVV10+SOC single point with band energies (8 atoms, 5×5×5 k-mesh, bands at 7 k-points): 10 s on 16 vCPUs (AMD EPYC).", "Together these used 28 vCPU-minutes."]}}